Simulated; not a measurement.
{"material": "amorphous SiO₂/largely crystalline HfO₂ with an oxide layer of 75% Ta and 25% Sr", "family": "dipole layers between amorphous silica and largely crystalline hafnia", "design": {"dopant": "Ta", "codopant": "Sr", "share": 25}, "added_cations_1e14_per_cm2": {"Sr": 1.81, "Ta": 5.44}, "method": "Learned potentials made this structure. NEP89 quenched the two films, and PET-MAD relaxed them, and then, with every mass set to 25 u, melted the middle of the stack at 5000 K, held it at 3200 K for 4.5 ps, cooled it to 1400 K in 9 ps and then to 100 K, and relaxed it. r²SCAN at 500 eV (PAW, Γ point, dipole correction) then relaxed it for up to 12 steps, towards 0.12 eV/Å. Atoms tagged 0 stayed where the potentials put them, and those tagged 2 moved as one body. The undoped stacks' and crystalline oxides' values were calculated beforehand in the DFT code, with the same PAW files. A threshold shift is the vacuum step of a blank, which is the same stack with a layer of HfO₂, less this stack's.", "check_against_measurements": "This method missed its check: for six elements, differences between mean shifts were 0.32 V off, where 0.25 was allowed and predicting no change gives 0.44. That supports a large change's direction, and not its size. The other quantities are unchecked. Measured with Sr alone, in other stacks: the most negative of five caps of unknown dose (Kirsch et al., Applied Physics Letters, 2008), whose shifts were 0.25 to 0.6 V in size (Sivasubramani et al., VLSI Symposium 2007).", "limits": "There is no silicon channel, gate metal or fixed charge, and the layer was put at the interface by hand. The potentials have no explicit long-range electrostatics. PET-MAD's energies favour large dipoles more than r²SCAN's do, so it probably exaggerates differences between layers. The slab's free faces can set its gap. The melt's height is fixed by an assumed volume for each oxide, which the added thickness mostly repeats.", "note": "This is one small glass. Its step scatters from glass to glass by 0.6 to 1.2 V, depending on the layer, so only the mean of many is a prediction. A state's shares are as the DFT code divides it among the atoms, and another division would give other shares.", "zero_of_the_shifts": "The blank only adds HfO₂ to HfO₂, which should shift nothing, yet its vacuum step lies 0.26 ± 0.05 V from that of the stack with no layer, for an unknown cause. So the zero of these shifts is unsure by about that much, and those from the blank were mostly more negative than the measured ones.", "threshold_shift_of_all_cells_V": {"mean": -0.465, "standard_error": 0.065, "cells": 127, "mean_from_the_stack_with_no_layer": -0.205}, "r2SCAN": {"vacuum_step_hafnia_less_silica_eV": -1.148, "slab_gap_eV": 4.009, "highest_filled_state_shares": {"O": 0.95, "Si": 0.0, "Hf": 0.04, "Ta": 0.01, "Sr": 0.0}, "lowest_empty_state_shares": {"O": 0.37, "Si": 0.0, "Hf": 0.06, "Ta": 0.56, "Sr": 0.0}, "threshold_shift_V": -1.238, "largest_force_left_eV_per_angstrom": 0.068, "dopants": {"Sr": {"effective_coordination_number": 4.46, "oxygen_bond_angstrom": 2.511, "share_of_its_oxygens_on_Si": 0.25, "share_of_its_oxygens_on_Hf": 0.62}, "Ta": {"effective_coordination_number": 5.14, "oxygen_bond_angstrom": 1.942, "share_of_its_oxygens_on_Si": 0.33, "share_of_its_oxygens_on_Hf": 0.33}}, "Si_O_Si_bridges": 42, "oxygens_on_one_Si": 12, "O_O_bonds": 0}, "structure_from_the_learned_potentials": {"cell_angstrom": [10.5, 10.5, 30.0], "elements": "O Si Si Si O O O Si O O O Si Si O Si O Si Si Si O Si O O Si O O O Si Si O O O O O Si O O Si O O Si O O O O Si O O Si O O O O Si O Si O O O Si Si O O Si O O O O O O O O Hf O O Hf O O O O Hf O O Hf Hf O Hf O O O Hf O Hf O O O O O Hf O Hf O O O Hf O O Hf O O Hf Hf O O Hf O O O O Hf Hf O O O O Hf O Hf O O Hf O O O Hf O O O Hf O Hf O O Hf O O O O O O Ta O O O O Ta Sr O Ta Sr O O O O O Ta O Ta Ta", "tags": "1110001111100100011011100101100111000101100000110010101100000111001000012121221112122112221111122121211122121111212222112211112222121122222211211111111111111111111111111", "positions_angstrom": [[10.192, 6.655, 13.487], [3.775, 4.636, 11.496], [6.552, 7.172, 9.301], [1.159, 3.825, 6.135], [6.919, 7.622, 6.151], [6.469, 1.469, 6.372], [1.566, 2.54, 11.787], [0.836, 3.973, 11.545], [9.004, 9.181, 13.816], [8.844, 1.242, 13.189], [4.245, 9.605, 11.35], [8.874, 3.632, 6.461], [10.361, 4.846, 8.636], [8.255, 0.604, 15.695], [3.841, 4.795, 5.939], [1.033, 4.197, 7.722], [7.846, 0.888, 7.05], [8.103, 0.778, 10.209], [3.315, 10.363, 10.287], [4.77, 3.497, 5.54], [6.603, 5.788, 11.694], [9.73, 0.564, 10.341], [3.232, 1.053, 13.399], [8.081, 8.376, 7.035], [1.217, 0.791, 8.372], [7.092, 5.907, 10.129], [1.856, 8.238, 7.553], [5.556, 8.828, 14.483], [0.506, 10.437, 9.576], [8.982, 2.022, 6.754], [10.392, 9.069, 9.005], [7.898, 2.23, 10.896], [5.836, 8.012, 10.457], [9.591, 3.271, 18.838], [2.26, 1.358, 7.269], [3.602, 4.779, 7.538], [3.718, 9.927, 8.763], [9.159, 0.2, 14.406], [2.317, 4.683, 5.347], [0.096, 4.194, 10.105], [3.085, 2.035, 12.148], [7.567, 8.204, 8.594], [1.594, 2.268, 6.121], [10.159, 4.002, 5.509], [4.715, 6.122, 5.618], [6.066, 3.047, 6.423], [2.142, 5.064, 11.72], [7.011, 10.302, 10.926], [0.318, 7.854, 8.028], [0.245, 6.421, 8.802], [1.737, 10.047, 10.581], [8.157, 9.908, 6.494], [2.419, 9.492, 14.905], [4.162, 3.597, 8.481], [7.159, 4.364, 12.101], [5.842, 9.296, 11.419], [7.372, 3.883, 5.899], [3.384, 2.216, 8.082], [7.768, 0.681, 8.635], [3.17, 9.232, 7.386], [5.41, 7.195, 6.627], [3.966, 4.124, 9.975], [4.917, 5.749, 11.83], [3.42, 0.276, 14.83], [5.585, 6.609, 8.142], [2.811, 0.039, 6.493], [3.591, 1.397, 10.731], [9.612, 7.793, 6.908], [8.996, 4.578, 7.783], [4.389, 8.449, 6.695], [5.712, 3.369, 7.995], [4.509, 7.58, 14.64], [4.22, 0.031, 24.224], [6.912, 5.543, 17.49], [5.693, 0.032, 22.84], [3.233, 10.46, 20.443], [2.928, 8.789, 24.597], [8.213, 7.03, 22.645], [0.683, 8.81, 17.224], [6.998, 8.995, 20.849], [0.646, 1.895, 19.302], [8.216, 3.531, 22.646], [1.823, 8.718, 20.979], [4.221, 3.532, 24.227], [6.805, 5.284, 23.131], [7.498, 5.857, 15.025], [0.665, 8.466, 19.14], [5.688, 7.033, 22.837], [0.122, 1.781, 24.648], [0.121, 8.783, 24.65], [5.792, 1.873, 19.208], [9.876, 6.855, 19.1], [8.516, 3.398, 20.534], [7.025, 1.756, 21.01], [4.237, 8.53, 20.334], [2.967, 0.032, 22.639], [5.368, 8.78, 24.652], [4.321, 1.722, 20.664], [9.473, 3.531, 24.228], [6.861, 3.722, 19.49], [1.554, 5.286, 23.125], [1.865, 1.774, 21.004], [9.7, 1.599, 20.744], [1.872, 5.205, 21.058], [1.558, 1.784, 23.124], [0.437, 7.035, 22.835], [6.934, 8.403, 15.24], [6.808, 1.782, 23.132], [4.921, 0.023, 18.91], [9.594, 9.053, 20.387], [5.765, 8.7, 19.063], [8.375, 7.228, 20.327], [5.693, 3.533, 22.84], [4.417, 5.248, 20.637], [1.557, 8.784, 23.123], [0.442, 0.033, 22.834], [0.119, 5.283, 24.65], [5.366, 5.283, 24.653], [6.549, 2.675, 17.079], [3.117, 3.499, 20.478], [9.47, 7.032, 24.227], [8.219, 0.026, 22.647], [4.946, 10.23, 14.986], [2.426, 6.13, 15.82], [8.467, 5.319, 20.882], [8.352, 0.1, 20.561], [2.965, 3.534, 22.643], [9.475, 0.03, 24.226], [8.179, 5.284, 24.601], [8.182, 1.784, 24.602], [8.529, 1.891, 17.166], [2.925, 5.288, 24.596], [4.503, 3.422, 18.861], [4.149, 5.842, 18.037], [6.806, 8.782, 23.13], [2.961, 7.041, 22.641], [0.44, 3.534, 22.835], [2.929, 1.785, 24.596], [4.218, 7.034, 24.225], [5.369, 1.782, 24.653], [3.014, 6.847, 20.567], [1.805, 0.057, 19.011], [8.179, 8.781, 24.603], [1.238, 10.495, 16.429], [5.415, 7.831, 17.214], [7.398, 6.884, 12.579], [1.816, 3.429, 18.943], [8.809, 3.686, 16.259], [2.92, 1.112, 16.115], [7.662, 0.826, 18.751], [5.581, 5.103, 19.044], [6.05, 9.064, 12.976], [0.179, 0.425, 14.845], [9.151, 7.358, 16.032], [7.734, 8.289, 18.351], [7.441, 7.284, 16.771], [0.591, 5.268, 17.705], [2.003, 7.024, 18.916], [4.195, 6.338, 16.176], [1.93, 7.461, 13.818], [6.371, 6.702, 19.811], [7.219, 3.078, 14.195], [10.027, 3.889, 12.545], [3.977, 3.355, 12.46], [10.436, 1.177, 17.526], [8.628, 7.313, 14.035], [5.073, 4.828, 15.597], [8.338, 2.974, 12.597], [7.006, 4.095, 15.752]]}, "structure_after_r2SCAN": {"cell_angstrom": [10.5, 10.5, 30.0], "elements": "O Si Si Si O O O Si O O O Si Si O Si O Si Si Si O Si O O Si O O O Si Si O O O O O Si O O Si O O Si O O O O Si O O Si O O O O Si O Si O O O Si Si O O Si O O O O O O O O Hf O O Hf O O O O Hf O O Hf Hf O Hf O O O Hf O Hf O O O O O Hf O Hf O O O Hf O O Hf O O Hf Hf O O Hf O O O O Hf Hf O O O O Hf O Hf O O Hf O O O Hf O O O Hf O Hf O O Hf O O O O O O Ta O O O O Ta Sr O Ta Sr O O O O O Ta O Ta Ta", "tags": "1110001111100100011011100101100111000101100000110010101100000111001000012121221112122112221111122121211122121111212222112211112222121122222211211111111111111111111111111", "positions_angstrom": [[10.28, 6.711, 13.423], [3.754, 4.645, 11.482], [6.546, 7.172, 9.303], [1.159, 3.825, 6.135], [6.919, 7.622, 6.151], [6.469, 1.469, 6.372], [1.532, 2.554, 11.832], [0.814, 3.983, 11.547], [8.855, 9.182, 13.624], [8.884, 1.256, 13.157], [4.298, 9.712, 11.342], [8.874, 3.632, 6.461], [10.361, 4.846, 8.636], [8.371, 0.527, 15.668], [3.841, 4.795, 5.939], [1.033, 4.197, 7.722], [7.846, 0.888, 7.05], [8.118, 0.748, 10.212], [3.323, 10.395, 10.276], [4.77, 3.497, 5.54], [6.572, 5.716, 11.711], [9.746, 0.56, 10.338], [3.28, 1.039, 13.341], [8.081, 8.376, 7.035], [1.217, 0.791, 8.372], [7.087, 5.924, 10.159], [1.856, 8.238, 7.553], [5.583, 8.691, 14.48], [0.519, 10.43, 9.578], [8.982, 2.022, 6.754], [10.392, 9.069, 9.005], [7.894, 2.201, 10.875], [5.777, 8.026, 10.407], [9.826, 2.952, 18.82], [2.26, 1.358, 7.269], [3.602, 4.779, 7.538], [3.718, 9.927, 8.763], [9.161, 0.134, 14.306], [2.317, 4.683, 5.347], [0.098, 4.178, 10.095], [3.065, 2.047, 12.129], [7.567, 8.204, 8.594], [1.594, 2.268, 6.121], [10.159, 4.002, 5.509], [4.715, 6.122, 5.618], [6.066, 3.047, 6.423], [2.121, 5.072, 11.715], [7.074, 10.24, 10.963], [0.318, 7.854, 8.028], [0.245, 6.421, 8.802], [1.757, 10.037, 10.568], [8.157, 9.908, 6.494], [2.508, 9.363, 14.668], [4.162, 3.597, 8.481], [7.004, 4.234, 12.059], [5.853, 9.27, 11.412], [7.372, 3.883, 5.899], [3.384, 2.216, 8.082], [7.768, 0.681, 8.635], [3.17, 9.232, 7.386], [5.41, 7.195, 6.627], [3.954, 4.135, 9.967], [4.881, 5.767, 11.826], [3.478, 0.167, 14.706], [5.585, 6.609, 8.142], [2.811, 0.039, 6.493], [3.526, 1.451, 10.68], [9.612, 7.793, 6.908], [8.996, 4.578, 7.783], [4.389, 8.449, 6.695], [5.712, 3.369, 7.995], [4.562, 7.438, 14.747], [4.444, -0.239, 24.253], [7.133, 5.375, 17.548], [5.917, -0.238, 22.868], [3.472, 10.197, 20.509], [3.152, 8.519, 24.626], [8.437, 6.76, 22.674], [1.054, 8.561, 17.154], [7.259, 8.742, 20.885], [0.907, 1.578, 19.306], [8.44, 3.261, 22.675], [2.05, 8.439, 21.0], [4.445, 3.262, 24.256], [7.029, 5.014, 23.16], [7.782, 5.782, 15.164], [0.948, 8.245, 19.084], [5.912, 6.763, 22.866], [0.346, 1.511, 24.676], [0.345, 8.513, 24.679], [6.038, 1.63, 19.32], [10.122, 6.675, 18.972], [8.826, 3.167, 20.568], [7.271, 1.477, 21.057], [4.482, 8.249, 20.409], [3.191, -0.237, 22.668], [5.592, 8.51, 24.682], [4.56, 1.478, 20.746], [9.696, 3.261, 24.257], [7.116, 3.515, 19.639], [1.778, 5.016, 23.154], [2.1, 1.515, 21.032], [9.962, 1.337, 20.763], [2.091, 4.937, 21.071], [1.782, 1.514, 23.153], [0.661, 6.765, 22.864], [6.958, 8.291, 15.231], [7.032, 1.512, 23.162], [5.166, -0.229, 19.022], [9.856, 8.812, 20.351], [6.01, 8.454, 19.169], [8.688, 6.974, 20.296], [5.916, 3.263, 22.869], [4.645, 5.015, 20.675], [1.781, 8.514, 23.152], [0.666, -0.236, 22.863], [0.343, 5.013, 24.679], [5.59, 5.013, 24.682], [6.798, 2.557, 17.159], [3.348, 3.243, 20.514], [9.694, 6.762, 24.256], [8.443, -0.244, 22.676], [5.004, 10.137, 14.908], [2.595, 5.85, 15.892], [9.01, 5.074, 20.825], [8.607, -0.153, 20.594], [3.189, 3.264, 22.672], [9.699, -0.24, 24.255], [8.403, 5.014, 24.63], [8.406, 1.514, 24.631], [8.757, 1.7, 17.218], [3.149, 5.018, 24.625], [4.767, 3.177, 18.932], [4.389, 5.624, 18.109], [7.03, 8.512, 23.159], [3.185, 6.772, 22.67], [0.664, 3.264, 22.864], [3.153, 1.515, 24.625], [4.442, 6.764, 24.254], [5.593, 1.512, 24.682], [3.225, 6.59, 20.6], [2.042, -0.223, 19.093], [8.403, 8.512, 24.632], [1.298, 10.252, 16.239], [5.624, 7.631, 17.284], [7.408, 6.724, 12.65], [2.066, 3.118, 18.965], [9.053, 3.51, 16.293], [2.928, 0.931, 16.017], [7.893, 0.599, 18.783], [5.837, 4.873, 19.1], [5.996, 8.853, 12.937], [0.213, 0.184, 14.685], [9.238, 7.592, 15.925], [7.939, 8.03, 18.4], [7.584, 7.167, 16.74], [0.855, 4.961, 17.772], [2.247, 6.774, 18.924], [4.353, 6.138, 16.258], [2.076, 7.187, 13.864], [6.68, 6.407, 19.928], [7.346, 3.077, 14.238], [9.989, 3.942, 12.526], [3.949, 3.37, 12.45], [10.634, 0.869, 17.514], [8.704, 7.315, 13.999], [5.296, 4.695, 15.64], [8.331, 2.969, 12.574], [7.251, 3.974, 15.878]]}, "run_times": ["melt and quench of 2 cells with the learned potential PET-MAD, 64 runs (169 atoms): 2,132 to 3,980 s each on 4 vCPUs (AMD EPYC, Intel Xeon).", "r²SCAN relaxation, 128 runs (169 atoms): 130 to 752 s each on 16 vCPUs (AMD EPYC, Intel Xeon).", "HSE06 single point, 4 runs (169 atoms): 419 to 652 s each on 16 vCPUs (AMD EPYC)."]}